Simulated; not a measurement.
{"formula": "LiCdPO4", "space_group": "Pnma", "property": "electric field gradients and quadrupole couplings", "method": {"name": "r²SCAN", "program": "dft", "known_error": "In our tests on 74 crystals, 83 quadrupole couplings of various elements lay typically 10% from the measured ones, and within 25% four times in five, though small ones can be far off."}, "notes": ["The gradients are for atoms at rest. Vzz is the tensor's principal value of largest size. A coupling is the size of eQVzz/h, for the isotope's tabulated quadrupole moment Q (Stone, IAEA, INDC(NDS)-0833, 2021). A site's number counts its element's sites in the structure's order.", "The remaining notes are on the crystal's structure and ground state.", "The gap in r²SCAN is typically 20 to 30% too narrow, by our tests."], "caution": "Some of these results are doubtful; see the notes after them.", "structure": {"cell": {"a": 10.726, "b": 6.302, "c": 4.784}, "sites": [["Li", "4a", 0, 0, 0], ["Cd", "4c", 0.2174, 0.25, 0.4538], ["P", "4c", 0.413, 0.25, 0.8957], ["O", "4c", 0.0459, 0.25, 0.7285], ["O", "4c", 0.4099, 0.25, 0.2142], ["O", "8d", 0.1542, 0.5543, 0.2646]], "relaxed_in": "r²SCAN", "starting_structure": "a calculated one from the Materials Project"}, "values": {"sites": {"Li": {"Vzz_1e21_V_per_m2": 0.064, "asymmetry": 0.8, "Vzz_axis": "towards a neighbouring O", "isotope": "7Li", "quadrupole_coupling_size_MHz": 0.062, "highest_NQR_line_MHz": 0.034}, "Cd": {"Vzz_1e21_V_per_m2": 7.06, "asymmetry": 0.39}, "P": {"Vzz_1e21_V_per_m2": -1.84, "asymmetry": 0.41}, "O1": {"Vzz_1e21_V_per_m2": 8.38, "asymmetry": 0.39, "isotope": "17O", "quadrupole_coupling_size_MHz": 5.19, "highest_NQR_line_MHz": 1.51}, "O2": {"Vzz_1e21_V_per_m2": 8.17, "asymmetry": 0.43, "isotope": "17O", "quadrupole_coupling_size_MHz": 5.06, "highest_NQR_line_MHz": 1.47}, "O3": {"Vzz_1e21_V_per_m2": 8.63, "asymmetry": 0.36, "isotope": "17O", "quadrupole_coupling_size_MHz": 5.34, "highest_NQR_line_MHz": 1.56}}}, "ground_state": {"method": "r²SCAN", "program": "dft", "energy_above_hull_meV_per_atom": 0, "magnetic_order": "none"}, "notes_on_the_results": {"notes": ["Where the asymmetry is near 1, Vzz's sign and axis say little."]}, "run_times": {"this_property": ["r²SCAN single point with electric field gradients (28 atoms, 120 k-points): 8 s on 16 vCPUs (AMD EPYC)."]}}